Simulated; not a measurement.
{"formula": "PaOIBr", "space_group": "R3m", "property": "relaxed structure and formation energy", "method": {"name": "r²SCAN+rVV10", "program": "dft", "known_error": "On compounds of Pa to Cm in our tests, with or without rVV10, it missed over 50 measured formation enthalpies by 0.07 to 0.08 eV per atom and 147 volumes by 2.2% on average. Its competing phases and elements may have used any of our builds. Put on one zero, their energies agreed within 0.13 meV per atom in nine of ten, but about one magnetic run in fifty ended in another state."}, "notes": ["A learned potential took the relaxation's first steps, and DFT finished it. No distortion of lower symmetry was looked for, except any that an order of spins or orbitals brings, so the crystal may be unstable against one.", "The values with spin–orbit coupling rest on a further run, with no atom moved and the spins started along c. All the others leave it out. With Pa to Cm we haven't tested the coupling's effect on the formation energy against measurement, and it can differ much between functionals and between programs.", "The hull is built from a list of measured and predicted phases of these elements, in the same method. Most of those were relaxed by a learned potential and then loosely by DFT, which in a few left the potential's cell as it was.", "In our tests the cohesive energies of Th to Cm missed by up to 1 eV per atom.", "Our list of phases has no other structure of this formula, so none was compared.", "Few compounds of Pa have been made, so a missing competing phase is likelier than usual.", "A partly filled 5f shell has several states in r²SCAN, and a calculation can end in one that is up to 0.1 eV per atom above the lowest, with another gap and another ranking of the magnetic orders.", "The moments on protactinium are the spins alone, without the orbital moment, which opposes the spin and is usually as large or larger. The real moments on protactinium, and their order, may be quite different, or they may vanish.", "Protactinium has no stable isotope, so this crystal is radioactive.", "r²SCAN+rVV10 can give a metal moments that are too large, or that the real one lacks, and can choose the wrong order."], "caution": "Some of these results are doubtful; see the notes after them.", "structure": {"cell": {"a": 3.867, "c": 23.521}, "sites": [["Pa", "3a", 0, 0, 0], ["O", "3a", 0, 0, 0.3332], ["I", "3a", 0, 0, 0.7678], ["Br", "3a", 0, 0, 0.5754]], "relaxed_in": "r²SCAN+rVV10", "before_relaxation": {"source": "a calculated one from the Alexandria database", "space_group": "R3m", "cell": {"a": 3.896, "c": 25.716}, "sites": [["Pa", "3a", 0, 0, 0], ["O", "3a", 0, 0, 0.3333], ["I", "3a", 0, 0, 0.7594], ["Br", "3a", 0, 0, 0.5831]]}}, "values": {"formation_energy_eV_per_atom": -2.385, "energy_above_hull_meV_per_atom": 2, "cohesive_energy_eV_per_atom": 5.55, "band_gap_eV": 0.0, "states_at_fermi_level_per_eV_per_atom": 0.03, "unenhanced_sommerfeld_coefficient_mJ_per_K2_per_mol_of_atoms": 0.08, "density_g_per_cm3": 7.42, "volume_Å3_per_atom": 25.38, "magnetic_order": "ferromagnetic", "kind_of_order_is_decided_in_this_method": false, "net_moment_μB_per_formula_unit": 1.0, "formation_energy_with_spin_orbit_eV_per_atom": -2.388, "band_gap_with_spin_orbit_eV": 0.0, "states_at_fermi_level_with_spin_orbit_per_eV_per_atom": 0.08, "dimensions_of_bonding": 2, "is_polar": true, "nearest_neighbours_Å": {"Pa–O": 2.23, "O–Br": 3.09, "Pa–I": 3.26}, "neighbours": {"Pa": "3 O at 2.23 Å, 3 Br at 3.10 Å and 3 I at 3.26 Å [PaO₃Br₃I₃ tricapped trigonal prism]", "O": "3 Pa at 2.23 Å", "I": "3 Pa at 3.26 Å", "Br": "3 O at 3.09 Å and 3 Pa at 3.10 Å"}, "shortest_distances_of_other_pairs_Å": {"Pa–Pa": 3.87}, "lowest_mixture_of_other_formulas": [{"formula": "PaOBr2", "space_group": "R3m", "share_of_atoms": 0.5, "formation_energy_eV_per_atom": -2.555, "structure_is_from": "Alexandria"}, {"formula": "PaOI2", "space_group": "R3m", "share_of_atoms": 0.5, "formation_energy_eV_per_atom": -2.22, "structure_is_from": "Alexandria"}], "energy_above_that_mixture_meV_per_atom": 2}, "notes_on_the_results": {"notes": ["The states at the Fermi level are averaged over about 0.1 eV. Its bands overlap so little that this average may be what gives it most of them, so they and the Sommerfeld coefficient are only rough.", "Through its 3 O, 3 I and 3 Br, Pa shares faces with 6 Pa.", "The strongest bonds, judged by their lengths, form layers, and the shortest contact between those is I–Br at 4.00 Å.", "The formation energy is relative to tetragonal Pa, O₂ molecules, solid I₂ and solid Br₂.", "The magnetic order is undecided, since the lowest states are too close to rank with confidence.", "Any gap is under 0.05 eV, as the valence and conduction bands touch or nearly do. They are at most 0.04 eV apart. r²SCAN puts the filled 5f levels of protactinium too high and the empty ones too low, which can close a gap, and then makes its magnetic order unreliable. Such salts are usually insulators, so the real crystal may well have a gap.", "With spin–orbit coupling it has no gap, as the valence and conduction bands, of both spins together, overlap by at least 0.07 eV."]}, "run_times": {"relaxation_and_ground_state": ["The learned potential PET-MAD, first guess at the structure, which DFT may not use (4 atoms): 20 s on 4 vCPUs (AMD EPYC).", "r²SCAN+rVV10 single point, 12 runs: from 5 s (4 atoms, 100 k-points, spin-polarised) to 22 s (8 atoms, 100 k-points, spin-polarised, light settings) on 4 vCPUs, summing to 2.6 min.", "r²SCAN+rVV10 single point, 2 runs (16 atoms, 64 k-points, spin-polarised, light settings): 9 to 10 s each on 16 vCPUs (AMD EPYC).", "r²SCAN+rVV10 relaxation (4 atoms, 242 k-points, spin-polarised, 7 steps): 46 s on 4 vCPUs (Intel Xeon).", "r²SCAN+rVV10 relaxation, 2 runs (spin-polarised): 7 s (4 atoms, 400 k-points, 2 steps) and 10 s (8 atoms, 200 k-points, 4 steps) on 16 vCPUs (AMD EPYC).", "r²SCAN+rVV10 single point with band energies, 2 runs (4 atoms, 400 k-points, spin-polarised): 9 s (bands at 151 k-points) and 49 s (bands at 838 k-points) on 16 vCPUs.", "r²SCAN+rVV10 single point with band energies, 2 runs (4 atoms, 400 k-points, spin-polarised): 16 s (bands at 7 k-points) and 20 s (bands at 3 k-points) on 4 vCPUs (Intel Xeon).", "r²SCAN+rVV10 single point with density of states (4 atoms, 1,350 k-points, spin-polarised): 23 s on 16 vCPUs (AMD EPYC).", "r²SCAN+rVV10+SOC single point with density of states (4 atoms, 1,350 k-points): 55 s on 16 vCPUs (Intel Xeon).", "r²SCAN+rVV10+SOC single point with band energies (4 atoms, 1,350 k-points, bands at 16 k-points): 21 s on 16 vCPUs (AMD EPYC).", "Together these used 69 vCPU-minutes."]}}